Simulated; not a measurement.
{"formula": "Zn2MoO4(TeO3)", "space_group": "P2_1", "property": "an insulator's quasiparticle gap, as photoemission measures it", "method": {"name": "G₀W₀, starting from the crystal as relaxed in r²SCAN", "program": "dft", "settings": {"start": "r²SCAN"}, "as_run": ["G₀W₀ from r²SCAN, by the DFT code, on the structure that r²SCAN relaxed in the DFT code, with the screening's full dependence on frequency and without spin–orbit coupling or phonons."], "by_quantity": ["band gap, least direct gap: G₀W₀ from r²SCAN"], "in_general": "One step of many-body perturbation theory corrects a starting functional's band edges for screened exchange and correlation. Excitons, phonons and spin–orbit coupling, which usually lower absorption edges, are left out. Started from r²SCAN it averaged 0.1 eV above 24 simple solids' measured gaps, and started from HSE06 0.3, scattering by 0.2. From r²SCAN, shallow filled d levels left gaps too narrow, by 1.4 eV in CuCl and 0.5 in ZnO, probably partly because our basis is incomplete. The DFT code calculates the quasiparticle levels. Our own scripts extrapolate them in plane waves and k-points, interpolate the corrections onto the crystal's denser bands, and for heavy atoms may estimate spin–orbit coupling from its effect in r²SCAN."}, "notes": ["G₀W₀ from r²SCAN, by the DFT code, on the structure that r²SCAN relaxed in the DFT code, with the screening's full dependence on frequency and without spin–orbit coupling or phonons."], "caution": "Some of these results are doubtful; see the notes after them.", "structure": {"cell": {"a": 5.163, "b": 8.43, "c": 7.267, "beta": 99.53}, "sites": [["Zn", "2a", 0.0233, 0, 0.2616], ["Zn", "2a", 0.4476, 0.176, 0.9859], ["Mo", "2a", 0.4227, 0.67, 0.4832], ["Te", "2a", 0.0141, 0.8886, 0.8574], ["O", "2a", 0.1882, 0.346, 0.954], ["O", "2a", 0.2057, 0.6972, 0.8689], ["O", "2a", 0.2212, 0.5204, 0.5522], ["O", "2a", 0.2454, 0.8484, 0.4473], ["O", "2a", 0.2522, 0.9891, 0.0487], ["O", "2a", 0.2872, 0.1935, 0.3453], ["O", "2a", 0.4966, 0.1096, 0.7337]], "relaxed_in": "r²SCAN", "starting_structure": "a measured one from the Crystallography Open Database"}, "values": {"band_gap_by_G₀W₀_from_r²SCAN_in_eV": 5.78, "least_direct_gap_by_G₀W₀_from_r²SCAN_in_eV": 5.78, "excess_of_the_least_direct_gap_over_the_band_gap_by_G₀W₀_from_r²SCAN_in_eV": 0}, "notes_on_the_results": {"notes": ["Band gap by G₀W₀: 5.78 eV, direct, at Γ. Other k-points, in another valley or along a flat band, lie so near an edge in energy that whether the gap is direct is too close to tell. Taken at face value, the valence band is 0.05 eV lower at the zone-boundary point k = (0, 0, 0.5) than at Γ. Here k is in the reciprocal axes of the conventional cell.", "In r²SCAN, G₀W₀'s two edge states lie 3.84 eV apart. With bare exact exchange in place of r²SCAN's exchange and correlation they would lie 13.4 eV apart, so screening takes back 7.6 eV. The quasiparticles' weights Z are 0.77 at the top and 0.79 at the bottom.", "Convergence: 20 k-points, with the screening and the empty bands cut off at 100 eV, give an unconverged 5.74 eV. Extrapolating the mesh, from 12 and 20 points, changes that by 0.00 eV. Extrapolating the basis, by runs with harder PAW files and cutoffs of up to 260 eV on a coarser mesh, and by a remainder that is fitted to higher cutoffs in small cells, changes it by +0.04 eV. The numerical error is about ±0.06 eV, mostly from the basis."], "on_the_method": {"caveats": ["The numerical error is about ±0.06 eV, mostly from the basis."], "uncertainty_of_the_calculation": {"band gap": "0.06 eV"}}}, "run_times": {"this_calculation": ["G₀W₀@r²SCAN quasiparticle energies with their ground state, 3 runs (22 atoms): from 37 s (12 k-points, 804 bands, 100 eV screening cutoff) to 74 s (2 k-points, 3,082 bands, 260 eV screening cutoff) on 16 vCPUs (AMD EPYC), summing to 2.7 min.", "G₀W₀@r²SCAN quasiparticle energies with their ground state, 3 runs (22 atoms, 2 k-points): from 36 s (804 bands, 100 eV screening cutoff) to 2.6 min (1,613 bands, 165 eV screening cutoff) on 4 vCPUs (Intel Xeon), summing to 4.5 min.", "r²SCAN single point with band energies, 2 runs (22 atoms, 36 k-points): 43 s (bands at 1 k-point) and 50 s (bands at 10 k-points) on 4 vCPUs (Intel Xeon).", "r²SCAN+SOC single point with band energies (22 atoms, 36 k-points, with a search for the band edges over many further k-points): 3.5 min on 16 vCPUs (Intel Xeon).", "Together these used 2.1 vCPU-hours."]}}